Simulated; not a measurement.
{"formula": "RbLi2PbF5", "space_group": "P4/mmm", "property": "refractive index and optical absorption", "method": {"name": "r²SCAN by independent particles, moved to HSE06's gap, without excitons, local fields, phonons or spin–orbit coupling", "program": "dft", "known_error": "In our tests on 54 crystals with direct gaps over 1.2 eV, it missed the refractive index measured below the gap by 3% on average, while Abbe numbers were about a quarter too high, and absorption near the edge was often only half the measured."}, "notes": ["If p, d or f levels of Pb form a band edge, spin–orbit coupling mixes them, which can shrink the spread between polarisations.", "The onsets share the error of HSE06's gap. In our tests on ten halides of Tl or Pb, HSE06 without spin–orbit coupling missed the measured gap by 0.3 eV on average, either way.", "In our tests on five halides of Tl or Pb, HSE06's gap with the coupling was 0.4 to 1.0 eV narrower than the measured one.", "The remaining notes are on the crystal's structure and ground state.", "Without spin–orbit coupling, the gap in r²SCAN of a halide of Tl or Pb is typically about 10% too narrow.", "With spin–orbit coupling a gap in r²SCAN is usually too narrow, so it needn't be nearer the real one than the gap without."], "caution": "Some of these results are doubtful; see the notes after them.", "values": {"refractive_index_at_long_wavelengths": 1.61, "electronic_permittivity": 2.58, "refractive_index_at_589_nm": 1.63, "birefringence_at_long_wavelengths": 0.002, "birefringence_at_589_nm": 0.0, "abbe_number": 46, "onset_of_direct_absorption_at_1_per_μm_eV": 5.99, "onset_above_band_gap_eV": 0.01, "onset_of_direct_absorption_at_10_per_μm_eV": 6.01, "direct_absorption_at_589_nm_per_μm": 0, "efficiency_of_an_ideal_solar_cell_0.5_μm_thick_by_direct_absorption_percent": 0.0}, "structure": {"cell": {"a": 4.003, "c": 7.788}, "sites": [["Rb", "1a", 0, 0, 0], ["Li", "2h", 0.5, 0.5, 0.2338], ["Pb", "1b", 0, 0, 0.5], ["F", "1c", 0.5, 0.5, 0], ["F", "4i", 0, 0.5, 0.3001]], "relaxed_in": "r²SCAN", "starting_structure": "a calculated one from the Alexandria database"}, "ground_state": {"method": "r²SCAN", "program": "dft", "energy_above_hull_meV_per_atom": 18, "magnetic_order": "none"}, "notes_on_the_results": {"notes": ["Every transition is moved up by 0.95 eV, which makes the least direct gap 5.99 eV, as in HSE06. That is also its band gap, to within 0.02 eV.", "The transition across r²SCAN's least direct gap, at R, is allowed: its Kane energy 2|p|²/m is 1.61 eV, as a mean over polarisations (2.4 across c and 0.00 along c).", "Some polarisation reaches 1 per μm at 5.99 eV, and at 6.98 eV all of them do, a spread of 0.99 eV. By axis, it is first reached at 5.99 eV across c and 6.98 eV along c.", "Up to 13 eV, the mean ε₂, smoothed by 0.1 eV, has peaks of 1.5 at 6.8 eV and 3.4 at 8.4 eV.", "Spin–orbit coupling, which is left out, narrows the least direct gap by 0.32 eV, and may move the onsets by as much."]}, "run_times": {"this_property": ["HSE06 single point with band energies (9 atoms, 75 k-points, bands at 5 k-points): 7 s on 16 vCPUs (AMD EPYC).", "r²SCAN single point with independent-particle optics (9 atoms, 128 k-points, 60 bands, k·p interpolation between the k-points): 31 s on 4 vCPUs (Intel Xeon).", "r²SCAN single point with independent-particle optics (9 atoms, 128 k-points, 1 k-point for the optics, 18 empty bands): 9 s on 4 vCPUs (Intel Xeon).", "Together these used 4.5 vCPU-minutes."]}}